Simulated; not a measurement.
{"formula": "RhSi3P3", "space_group": "P1", "property": "spin–orbit splittings at the band edges", "method": {"name": "r²SCAN with spin–orbit coupling", "program": "dft", "known_error": "In our tests on 11 semiconductors with no atom heavier than tellurium, r²SCAN's split-off energies were typically 5% under the measured ones (in Carrier and Wei, arXiv:cond-mat/0403409), while its gaps are usually too narrow, and its spin splittings have had only one test against measurement (Sakano et al., arXiv:1205.3005)."}, "notes": ["The bands, and so the gap, were made self-consistent with spin–orbit coupling, with no atom moved.", "Coordinates of k are in the reciprocal axes of the conventional cell."], "caution": "The crystal's structure or ground state is in some doubt; see the notes after the results.", "structure": {"cell": {"a": 4.895, "b": 4.915, "c": 5.513, "alpha": 108.88, "beta": 108.25, "gamma": 94.96}, "sites": [["Rh", "1a", 0, 0, 0], ["Si", "1a", 0.4031, 0.4073, 0.134], ["Si", "1a", 0.5843, 0.5987, 0.8643], ["Si", "1a", 0.7112, 0.1564, 0.6594], ["P", "1a", 0.1497, 0.7062, 0.6484], ["P", "1a", 0.2917, 0.8369, 0.3525], ["P", "1a", 0.8386, 0.2897, 0.3452]], "relaxed_in": "r²SCAN", "starting_structure": "a calculated one from the Alexandria database"}, "values": {"r²SCAN_gap_without_the_coupling_eV": 0.91, "r²SCAN_gap_with_the_coupling_eV": 0.9, "valence_top_at": "near k = (0.1, 0.45, −0.56)", "conduction_bottom_at": "near k = (0.14, 0.06, 0.39)", "valence_spin_splitting_meV": 5, "conduction_spin_splitting_meV": 10}, "ground_state": {"method": "r²SCAN", "program": "dft", "energy_above_hull_meV_per_atom": 115, "magnetic_order": "none"}, "notes_on_the_results": {"notes": ["Without the coupling, neither edge is a threefold level that lies clear of the other bands, so no split-off energy is given.", "Spins at the valence edge: the band's two branches lie 5.4 meV apart. The edge lies 0.152 Å⁻¹ from the zone-boundary point k = (0, 0.5, −0.5), where time reversal makes them meet, and 8.9 meV higher than the band there. That is more than the splitting, so the edge has been moved by something else, and no linear coefficient describes it. Close to that point the band's branches part by 2αk, with α of 0.07 eV Å roughly along [2 3 2], under 0.05 roughly along [1 −1 1], and next to nothing at right angles to both, which doesn't count as the edge's.", "Spins at the conduction edge: the band's two branches lie 9.8 meV apart. The edge is a valley away from the k-points at which time reversal makes them meet, so it has no linear coefficient.", "The remaining notes are on the crystal's structure and ground state.", "The crystal lies 115 meV per atom above another structure of this formula, one from our own calculations in space group Cm.", "At its size, the gap in r²SCAN is typically 20 to 40% too narrow, by our tests, and can be under half the real one."]}, "run_times": {"this_property": ["r²SCAN+SOC single point with band energies (7 atoms, 150 k-points, with a search for the band edges over many further k-points): 18 s on 16 vCPUs (AMD EPYC)."]}}